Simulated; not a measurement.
{"fragment": "cyclo[CH2CH2CH2CH2CH2CH2CH2CH]", "formula": "C8H15", "face": "IrSi(011)", "about": "Part of a network of reactions for the thermal atomic layer deposition of IrSi on itself. The slab was cut from the crystal at rev-vdW-DF2's lattice (a = 5.556, b = 3.295, c = 6.265 Å), and is 7.4 Å thick, with its lowest 50% of atoms held and Si outermost. In rev-vdW-DF2 it had the lowest surface energy, by only 1 to 3%, of 38 endings of 9 low-index faces that aren't polar, each in its smallest cell, at chemical potentials midway between those of the film's equilibria with its two neighbouring solids. In rev-vdW-DF2's tests of this slab with Cl, CO and an adatom, a finer k-mesh than the energies' moved an energy of adsorption by up to 0.03 eV (1.6%), and more held layers by 0.07 eV (4.1%), where the percentages are of those energies' mean size.", "method": "Plane-wave PAW DFT. rev-vdW-DF2 made the structures and vibrations, from starts that learned potentials proposed, and r²SCAN+rVV10, optB88-vdW and RPBE are single points on those structures. optB88-vdW is close kin to rev-vdW-DF2, so their agreement shows little, and RPBE has no dispersion, so it binds large fragments too weakly. A star marks what is adsorbed. Each fragment is alone in its cell on a clean face, where a film that grows is crowded and rough. Energies are electronic, with no zero-point energy unless they say so. The slab is Ir48Si48, with its lowest 48 atoms held, in a cell of 1.57 nm² by 27.5 Å, with a dipole correction. Its k-mesh is 2×2 shifted for structures and 2×2 shifted for energies, which are extrapolated from a Gaussian smearing of 0.2 eV. Each energy had a search for lower electronic states. rev-vdW-DF2's also tested for a magnet, and the other methods have spin only where it found one. Free molecules and solids were relaxed in rev-vdW-DF2 too, in cells and meshes of their own, and each method has one cutoff for them and the slab. Atoms count as bonded within 1.22 times the sum of their covalent radii plus 0.1 Å, and hollows of different stacking aren't told apart. Wavenumbers are with the slab held still, so by the reduced mass the stretch of a bond to one of its atoms is too low, by up to about half where that atom is much the lighter.", "search": "The learned potential PET-MAD relaxed 112 starts, which were made by docking it at random sites. It then tried 96 changes to the lowest. Another learned potential relaxed 144 more starts. DFT relaxed 4 of the proposed structures.", "known_errors": ["Against 9 binding energies of H, O and small molecules on Ru, Rh and Ir, derived from measurements, the mean absolute error was 0.33 eV (29% of the mean size) in rev-vdW-DF2, 0.49 (43%) in r²SCAN+rVV10, 0.33 (29%) in optB88-vdW and 0.29 (25%) in RPBE. In rev-vdW-DF2, all of them were too strong. RPBE's error is mostly that of NH₃ and two alkanes, which it binds too weakly or not at all. In rev-vdW-DF2, 7 differences between them of over 0.2 eV (0.61 on average) were 25% off, and 100% had the right sign. So rev-vdW-DF2 missed our pass mark (0.2 eV and 25%, with differences under 50% off and 85% right in sign). Trends between faces are barely tested. No measured case had a halogen, a precursor or a large ligand, or was on Mo or a compound.", "A random 75 early fragments were searched again, about three times as hard and from another seed. In rev-vdW-DF2 that found a state over 0.1 eV lower (3% of a mean formation energy) in 6 of them, by at most 0.8 eV. The larger ones among them had had about 50 to 65 starts on PET-MAD, where later ones have 112."], "first_starts_that_became_something_else_on_PET-MAD": {"cyclo[CH2CH2CH2CH2CH2CH2CHCH]* + H*": 3}, "formation_energy_eV": {"reaction": "8 CH4(g) → cyclo[CH2CH2CH2CH2CH2CH2CH2CH]* + 8.5 H2(g)", "rev-vdW-DF2": 4.8, "r²SCAN+rVV10": 5.36, "optB88-vdW": 4.73, "RPBE": 7.21, "range": "2.48 eV, 45% of their mean size (0.63 eV without RPBE)", "signs": "agree"}, "in_rev-vdW-DF2": {"bonded": "C to 1 Si", "bonds_to_the_slab_Å": {"C1–Si(s)": [1.92]}, "own_bonds_Å": {"C1–C3": 1.53, "C3–C6": 1.53, "C6–C9": 1.53, "C9–C12": 1.54, "C12–C15": 1.53, "C15–C18": 1.53, "C1–C21": 1.55, "C18–C21": 1.54}, "bader_charge_e": -0.58, "bader_charges_e": {"C1": -0.61, "C3": 0.04, "C6": 0.03, "C9": 0.04, "C12": 0.04, "C15": 0.06, "C18": 0.04, "C21": 0.03}, "work_function_eV": {"clean": 4.95, "with_it": 4.62}, "largest_move_of_a_slab_atom_Å": 0.23, "poses_and_their_eV_above_it_on_the_structures_mesh": [["C to 1 Si", 0.0], ["C to 1 Si", 0.02]], "structure_Å": "C1 0.00 0.00 2.14; H2 0.71 0.83 2.29; C3 0.67 -1.24 2.75; H4 0.87 -1.03 3.82; H5 1.67 -1.34 2.29; C6 -0.04 -2.59 2.64; H7 0.62 -3.35 3.09; H8 -0.10 -2.88 1.56; C9 -1.43 -2.72 3.26; H10 -1.70 -3.79 3.23; H11 -2.18 -2.21 2.62; C12 -1.56 -2.19 4.71; H13 -0.57 -2.20 5.19; H14 -2.18 -2.90 5.28; C15 -2.19 -0.80 4.86; H16 -2.36 -0.62 5.94; H17 -3.20 -0.83 4.40; C18 -1.45 0.41 4.28; H19 -1.98 1.31 4.62; H20 -0.44 0.48 4.73; C21 -1.35 0.45 2.74; H22 -1.52 1.49 2.40; H23 -2.19 -0.12 2.31; Si(s) -0.19 -0.04 0.23"}, "run_times": ["a search for a fragment's poses with the learned potential PET-MAD (119 atoms): 1,061 s on 16 vCPUs (Intel Xeon).", "relaxations with a learned potential, and not DFT (119 atoms): 22 s on one shared H100.", "rev-vdW-DF2 relaxation of a slab, 5 runs (96 to 119 atoms): 55 to 371 s each on 16 vCPUs (AMD EPYC).", "rev-vdW-DF2 single point on a slab, with a search for lower electronic states, 3 runs (96 to 119 atoms): 26 to 524 s each on 16 vCPUs (AMD EPYC).", "r²SCAN+rVV10 single point on a slab, with a search for lower electronic states, 2 runs (96 to 119 atoms): 161 to 218 s each on 16 vCPUs (AMD EPYC).", "optB88-vdW single point on a slab, with a search for lower electronic states, 2 runs (96 to 119 atoms): 31 to 94 s each on 16 vCPUs (AMD EPYC, Intel Xeon).", "RPBE single point on a slab, with a search for lower electronic states, 2 runs (96 to 119 atoms): 26 to 49 s each on 16 vCPUs (AMD EPYC).", "rev-vdW-DF2 force constants of an adsorbate by finite differences in the DFT code, 4 runs (119 atoms): 847 to 1,360 s each on 16 vCPUs (AMD EPYC, Intel Xeon)."]}